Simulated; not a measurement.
{"material": "Cr(110) on Ca-ended CaZrO₃(010) (orthorhombic perovskite structure)", "family": "metal films on oxides and halides", "design": {"metal": "Cr(110)", "substrate": "CaZrO3(010):Ca"}, "interface": "Cr(110) on Ca-ended CaZrO₃(010) (orthorhombic perovskite structure)", "metal_structure": "bcc", "model": "A clean film on a clean face, at 0 K. It is strained to a common cell with at least six of its atoms to a layer, and never to a smaller one or a multiple of that, even where the two lattices match, so it usually meets the face at many different sites. The work of adhesion is the work to part them, or twice the metal's surface energy if that is less. The contact angle follows from it by the Young–Dupré equation.", "method": "r²SCAN+rVV10 with PAW at 450 eV, in our DFT code. The learned potential PET-MAD searched for the face's reconstruction and the film's placing, and DFT relaxed the lowest that it found, with the ceramic's lower half held and the film's outer layers rigid. There is no dipole correction. Each material's crystal and surface energy, and an insulator's band edges, were calculated once beforehand, and aren't among this design's timed runs.", "check_against_measurements": {"summary": "The work of adhesion was compared with published wetting, mostly read at second hand (Harding 1970, Ogino 1973, Li 1992, Gladkikh 2015, and others). Nearly all is of liquid drops, whose works were divided by 0.78, the median ratio of the liquids' measured tensions to the calculated surface energies. On 46 pairs, changes were 0.73 J/m² off, against 0.84 for predicting none, but changes of substrate alone were no better than predicting none, and Fe, Co and Ni on silica came out about 1 J/m² too low. So the least change is supported only for a change of metal. A single contact angle, fitted to all pairs, does better, at 0.60. Pairs that reacted in the laboratory were left out, though some are allowed here, such as Ti on MgO. The angle was not scored, and the height and the barrier are unchecked. Three pairs that were found later, on Y₂O₃ and BaTiO₃, were missed by 0.4 to 0.6 J/m², and leave those figures nearly as they are. Only 16 of the listed crystals were compared, so the rest are unchecked, as are films of Sb, Bi and compounds.", "properties": {"work of adhesion": {"bar": "missed, with an error in a change of 0.73 J/m² where at most 0.45 was allowed, and 73% of signs right where 80% were needed", "least_change_taken_as_resolved": "0.8 J/m²"}}, "failed": {"a work of adhesion's change between two substrates": "an error in a change of 0.68 J/m², against a bar of 0.45 and 0.60 for predicting no change"}}, "warnings": ["This face's ending names its highest atoms, or an ionic crystal's highest cation, which needn't make up its whole outer plane.", "This method makes chromium far too magnetic, with 2.4 to 2.8 μB inside test films and a lattice constant of 2.945 Å in our DFT code, and 2.7 μB and 2.950 Å for the crystal in VASP, against a measured 0.62 μB and 2.884 Å (as quoted by Harris-Lee et al. 2021, arXiv:2103.02532). Held nonmagnetic, in cells of other strains, its surface energy was a quarter higher, and its work to part about 0.1 J/m² higher on three oxides and 1.0 higher on one nitride. So its values needn't be real chromium's.", "The pair was screened for reactions by a potential with no spin, which can miss this metal's."], "work_of_adhesion_J_per_m2": 1.33, "work_to_part_J_per_m2": 1.33, "work_to_part_before_sides_relax_J_per_m2": 2.05, "work_to_part_by_PET_MAD_J_per_m2": 1.07, "given_back_as_sides_relax_J_per_m2": {"film": 0.5, "ceramic": 0.21}, "contact_angle_degrees": 125, "metal_surface_energy_J_per_m2": 3.13, "ceramic_surface_energy_mean_of_both_faces_J_per_m2": 1.48, "first_layer_above_highest_ceramic_atom_angstrom": 2.31, "first_layer_to_nearest_ceramic_atom": {"Cr–Ca": {"least_angstrom": 2.85, "mean_angstrom": 3.1, "film_atoms": 16, "film_atoms_near_the_least": 11, "near_means_within_angstrom": 0.35}, "Cr–O": {"least_angstrom": 1.97, "mean_angstrom": 2.85, "film_atoms": 16, "film_atoms_near_the_least": 6, "near_means_within_angstrom": 0.35}, "Cr–Zr": {"least_angstrom": 3.93, "mean_angstrom": 4.62, "film_atoms": 16, "film_atoms_near_the_least": 6, "near_means_within_angstrom": 0.35}}, "in_the_top_angstrom_of_a_cell_of_the_bare_face": "2 O and 2 Ca", "area_angstrom2": 96.1, "film_principal_strains": [0.0021, -0.0229], "angle_as_laid_between_film_shortest_in_plane_bond_and_face_shortest_repeat_degrees": 34.6, "k_mesh": [5, 2, 1], "electron_barrier_with_HSE06_edges_eV": 1.55, "ceramic_HSE06_gap_on_its_mesh_eV": 5.66, "barrier_range_over_the_middle_atoms_eV": 0.27, "barrier_definition": "The bulk's HSE06 conduction edge, lined up on the electrostatic potential at the slab's middle atoms, less the slab's r²SCAN+rVV10 Fermi level. The range is the span of those atoms' line-ups. That span is between single sites of a thin, relaxed slab, and isn't the mean's error. In 173 test designs the innermost atoms alone moved the mean by at most about 0.25 eV.", "bulk_HSE06_and_r2SCAN_edges_seconds_on_16_CPUs": 69, "crystals": ["CaZrO₃ is indexed in Pnma, with a = 5.755 Å, b = 7.991 Å, c = 5.565 Å, as DFT relaxed it. It started from the Crystallography Open Database's entry 1532747, which PET-MAD relaxed first."], "structure_relaxed_by_PET_MAD": {"cell_angstrom": [[0.0, 5.755, 0.0], [-16.694, 0.0, 0.0], [0.0, 0.0, 33.774]], "elements": ["Ca", "Ca", "Ca", "Ca", "Ca", "Ca", "O", "O", "O", "O", "O", "O", "O", "O", "O", "O", "O", "O", "Zr", "Zr", "Zr", "Zr", "Zr", "Zr", "O", "O", "O", "O", "O", "O", "Ca", "Ca", "Ca", "Ca", "Ca", "Ca", "O", "O", "O", "O", "O", "O", "O", "O", "O", "O", "O", "O", "Zr", "Zr", "Zr", "Zr", "Zr", "Zr", "O", "O", "O", "O", "O", "O", "Ca", "Ca", "Ca", "Ca", "Ca", "Ca", "O", "O", "O", "O", "O", "O", "O", "O", "O", "O", "O", "O", "Zr", "Zr", "Zr", "Zr", "Zr", "Zr", "O", "O", "O", "O", "O", "O", "Ca", "Ca", "Ca", "Ca", "Ca", "Ca", "O", "O", "O", "O", "O", "O", "O", "O", "O", "O", "O", "O", "Zr", "Zr", "Zr", "Zr", "Zr", "Zr", "O", "O", "O", "O", "O", "O", "Cr", "Cr", "Cr", "Cr", "Cr", "Cr", "Cr", "Cr", "Cr", "Cr", "Cr", "Cr", "Cr", "Cr", "Cr", "Cr", "Cr", "Cr", "Cr", "Cr", "Cr", "Cr", "Cr", "Cr", "Cr", "Cr", "Cr", "Cr", "Cr", "Cr", "Cr", "Cr", "Cr", "Cr", "Cr", "Cr", "Cr", "Cr", "Cr", "Cr", "Cr", "Cr", "Cr", "Cr", "Cr", "Cr", "Cr", "Cr", "Cr", "Cr", "Cr", "Cr", "Cr", "Cr", "Cr", "Cr", "Cr", "Cr", "Cr", "Cr", "Cr", "Cr", "Cr", "Cr"], "positions_angstrom": [[-8.502, 5.48, 19.675], [-2.803, 5.395, 19.769], [-13.771, 5.621, 19.69], [-11.011, 2.536, 19.681], [-5.669, 2.53, 19.752], [-0.028, 2.719, 19.704], [-8.138, 3.179, 19.908], [-2.357, 2.877, 19.964], [-13.18, 3.326, 19.925], [-6.233, 0.017, 19.895], [-0.551, 0.414, 19.984], [-11.27, -0.003, 19.912], [-9.414, 1.128, 18.159], [-3.903, 1.084, 18.317], [-15.043, 1.312, 18.399], [-10.117, 3.944, 18.082], [-4.506, 3.98, 18.326], [-15.511, 4.186, 18.424], [-8.361, 2.883, 17.82], [-2.825, 2.823, 17.931], [-13.884, 2.968, 17.942], [-11.107, 5.731, 17.808], [-5.596, 5.703, 17.902], [-16.689, 5.827, 17.97], [-7.318, 4.638, 17.413], [-1.707, 4.639, 17.655], [-12.888, 4.743, 17.434], [-6.608, 1.779, 17.553], [-1.06, 1.806, 17.47], [-12.193, 1.781, 17.608], [-8.31, 0.286, 15.808], [-2.736, 0.259, 15.914], [-13.904, 0.321, 15.81], [-5.603, 3.144, 15.853], [-0.043, 3.184, 15.85], [-11.152, 3.151, 15.864], [-8.909, 2.616, 15.835], [-3.356, 2.613, 15.903], [-14.458, 2.682, 15.926], [-10.552, 5.518, 15.832], [-4.995, 5.487, 15.893], [-16.158, 5.542, 15.935], [-6.655, 1.705, 14.348], [-1.084, 1.726, 14.342], [-12.228, 1.718, 14.362], [-7.253, 4.589, 14.32], [-1.691, 4.588, 14.386], [-12.833, 4.609, 14.324], [-11.146, -0.012, 13.84], [-5.57, -0.018, 13.863], [-16.718, -0.003, 13.878], [-8.333, 2.864, 13.838], [-2.773, 2.856, 13.87], [-13.897, 2.883, 13.873], [-10.05, 3.998, 13.449], [-4.479, 3.991, 13.464], [-15.625, 3.997, 13.49], [-9.432, 1.12, 13.44], [-3.858, 1.116, 13.463], [-14.986, 1.113, 13.504], [-8.423, 5.455, 11.866], [-2.859, 5.455, 11.866], [-13.988, 5.455, 11.866], [-11.053, 2.578, 11.866], [-5.488, 2.578, 11.866], [-16.618, 2.578, 11.866], [-7.742, 3.12, 11.866], [-2.177, 3.12, 11.866], [-13.307, 3.12, 11.866], [-6.17, 0.242, 11.866], [-0.605, 0.242, 11.866], [-11.734, 0.242, 11.866], [-9.476, 1.182, 10.366], [-3.911, 1.182, 10.366], [-15.04, 1.182, 10.366], [-10.001, 4.059, 10.365], [-4.437, 4.059, 10.365], [-15.566, 4.059, 10.365], [-8.345, 2.863, 9.888], [-2.78, 2.863, 9.888], [-13.91, 2.863, 9.888], [-11.132, 5.741, 9.888], [-5.567, 5.741, 9.888], [-0.002, 5.741, 9.888], [-7.23, 4.584, 9.385], [-1.665, 4.584, 9.385], [-12.795, 4.584, 9.385], [-6.682, 1.706, 9.384], [-1.117, 1.706, 9.384], [-12.247, 1.706, 9.384], [-8.19, 0.254, 7.749], [-2.625, 0.254, 7.749], [-13.755, 0.254, 7.749], [-5.721, 3.131, 7.749], [-0.157, 3.131, 7.749], [-11.286, 3.131, 7.749], [-8.982, 2.656, 7.872], [-3.417, 2.656, 7.872], [-14.546, 2.656, 7.872], [-10.495, 5.534, 7.872], [-4.93, 5.534, 7.872], [-16.06, 5.534, 7.872], [-6.766, 1.574, 6.319], [-1.201, 1.574, 6.319], [-12.33, 1.574, 6.319], [-7.146, 4.452, 6.319], [-1.581, 4.452, 6.319], [-12.711, 4.452, 6.319], [-11.0, 0.012, 5.963], [-5.436, 0.012, 5.963], [-16.565, 0.012, 5.963], [-8.476, 2.89, 5.963], [-2.911, 2.89, 5.963], [-14.04, 2.89, 5.963], [-10.056, 3.999, 5.5], [-4.492, 3.999, 5.5], [-15.621, 3.999, 5.5], [-9.42, 1.121, 5.5], [-3.855, 1.121, 5.5], [-14.985, 1.121, 5.5], [-25.421, 6.693, 22.432], [-21.142, 6.628, 22.395], [-17.002, 6.256, 21.871], [-29.632, 6.537, 22.446], [-25.123, 8.869, 21.798], [-21.148, 9.533, 22.402], [-17.046, 9.416, 22.502], [-29.983, 9.136, 21.82], [-27.496, 7.946, 22.494], [-23.227, 8.018, 22.498], [-19.286, 8.324, 21.824], [-15.0, 7.925, 22.377], [-27.742, 5.628, 21.789], [-22.82, 5.491, 21.766], [-19.106, 5.157, 22.544], [-15.077, 5.003, 22.402], [-27.49, 6.552, 24.235], [-23.31, 6.545, 24.239], [-19.088, 6.588, 24.241], [-15.021, 6.506, 24.259], [-27.484, 9.452, 24.203], [-23.34, 9.474, 24.218], [-19.134, 9.439, 24.277], [-14.933, 9.385, 24.27], [-25.389, 8.002, 24.255], [-21.167, 8.056, 24.278], [-17.095, 7.965, 24.223], [-29.584, 7.994, 24.244], [-25.41, 5.11, 24.189], [-21.256, 5.167, 24.283], [-17.05, 5.1, 24.288], [-29.55, 5.083, 24.203], [-25.401, 6.556, 26.192], [-21.227, 6.556, 26.192], [-17.054, 6.556, 26.192], [-29.574, 6.556, 26.192], [-25.401, 9.434, 26.192], [-21.227, 9.434, 26.192], [-17.054, 9.434, 26.192], [-29.574, 9.434, 26.192], [-27.488, 7.995, 26.192], [-23.314, 7.995, 26.192], [-19.14, 7.995, 26.192], [-14.967, 7.995, 26.192], [-27.488, 5.118, 26.192], [-23.314, 5.118, 26.192], [-19.14, 5.118, 26.192], [-14.967, 5.118, 26.192], [-27.488, 6.556, 28.274], [-23.314, 6.556, 28.274], [-19.14, 6.556, 28.274], [-14.967, 6.556, 28.274], [-27.488, 9.434, 28.274], [-23.314, 9.434, 28.274], [-19.14, 9.434, 28.274], [-14.967, 9.434, 28.274], [-25.401, 7.995, 28.274], [-21.227, 7.995, 28.274], [-17.054, 7.995, 28.274], [-29.574, 7.995, 28.274], [-25.401, 5.118, 28.274], [-21.227, 5.118, 28.274], [-17.054, 5.118, 28.274], [-29.574, 5.118, 28.274]]}, "structure_relaxed_by_DFT": {"cell_angstrom": [[0.0, 5.755, 0.0], [-16.694, 0.0, 0.0], [0.0, 0.0, 33.774]], "elements": ["Ca", "Ca", "Ca", "Ca", "Ca", "Ca", "O", "O", "O", "O", "O", "O", "O", "O", "O", "O", "O", "O", "Zr", "Zr", "Zr", "Zr", "Zr", "Zr", "O", "O", "O", "O", "O", "O", "Ca", "Ca", "Ca", "Ca", "Ca", "Ca", "O", "O", "O", "O", "O", "O", "O", "O", "O", "O", "O", "O", "Zr", "Zr", "Zr", "Zr", "Zr", "Zr", "O", "O", "O", "O", "O", "O", "Ca", "Ca", "Ca", "Ca", "Ca", "Ca", "O", "O", "O", "O", "O", "O", "O", "O", "O", "O", "O", "O", "Zr", "Zr", "Zr", "Zr", "Zr", "Zr", "O", "O", "O", "O", "O", "O", "Ca", "Ca", "Ca", "Ca", "Ca", "Ca", "O", "O", "O", "O", "O", "O", "O", "O", "O", "O", "O", "O", "Zr", "Zr", "Zr", "Zr", "Zr", "Zr", "O", "O", "O", "O", "O", "O", "Cr", "Cr", "Cr", "Cr", "Cr", "Cr", "Cr", "Cr", "Cr", "Cr", "Cr", "Cr", "Cr", "Cr", "Cr", "Cr", "Cr", "Cr", "Cr", "Cr", "Cr", "Cr", "Cr", "Cr", "Cr", "Cr", "Cr", "Cr", "Cr", "Cr", "Cr", "Cr", "Cr", "Cr", "Cr", "Cr", "Cr", "Cr", "Cr", "Cr", "Cr", "Cr", "Cr", "Cr", "Cr", "Cr", "Cr", "Cr", "Cr", "Cr", "Cr", "Cr", "Cr", "Cr", "Cr", "Cr", "Cr", "Cr", "Cr", "Cr", "Cr", "Cr", "Cr", "Cr"], "positions_angstrom": [[-8.437, 5.473, 19.558], [-2.76, 5.348, 19.723], [-13.828, 5.517, 19.64], [-11.02, 2.477, 19.647], [-5.699, 2.532, 19.704], [-0.021, 2.67, 19.611], [-8.052, 3.187, 19.899], [-2.296, 2.938, 19.892], [-13.184, 3.255, 19.889], [-6.214, 0.071, 19.883], [-0.562, 0.385, 19.897], [-11.443, 0.079, 19.911], [-9.437, 1.13, 18.142], [-3.876, 1.068, 18.307], [-15.032, 1.263, 18.355], [-10.112, 3.952, 18.117], [-4.514, 3.96, 18.308], [-15.526, 4.141, 18.363], [-8.357, 2.875, 17.85], [-2.822, 2.807, 17.899], [-13.869, 2.921, 17.937], [-11.14, 5.71, 17.836], [-5.576, 5.699, 17.911], [-16.695, 5.796, 17.926], [-7.308, 4.638, 17.413], [-1.707, 4.62, 17.575], [-12.891, 4.711, 17.409], [-6.615, 1.77, 17.534], [-1.069, 1.784, 17.413], [-12.198, 1.761, 17.521], [-8.31, 0.298, 15.829], [-2.727, 0.263, 15.896], [-13.885, 0.327, 15.816], [-5.631, 3.16, 15.858], [-0.043, 3.183, 15.842], [-11.155, 3.155, 15.87], [-8.908, 2.635, 15.837], [-3.385, 2.607, 15.877], [-14.467, 2.672, 15.898], [-10.552, 5.507, 15.835], [-4.991, 5.49, 15.882], [-16.138, 5.537, 15.896], [-6.652, 1.723, 14.335], [-1.089, 1.732, 14.326], [-12.22, 1.733, 14.342], [-7.258, 4.608, 14.314], [-1.693, 4.596, 14.364], [-12.839, 4.625, 14.306], [-11.138, -0.006, 13.853], [-5.567, -0.008, 13.871], [-16.706, -0.001, 13.876], [-8.342, 2.875, 13.849], [-2.783, 2.864, 13.872], [-13.902, 2.888, 13.88], [-10.043, 4.011, 13.421], [-4.474, 4.009, 13.434], [-15.621, 4.004, 13.453], [-9.437, 1.135, 13.421], [-3.869, 1.13, 13.427], [-14.993, 1.126, 13.466], [-8.423, 5.455, 11.866], [-2.859, 5.455, 11.866], [-13.988, 5.455, 11.866], [-11.053, 2.578, 11.866], [-5.488, 2.578, 11.866], [-16.618, 2.578, 11.866], [-7.742, 3.12, 11.866], [-2.177, 3.12, 11.866], [-13.307, 3.12, 11.866], [-6.17, 0.242, 11.866], [-0.605, 0.242, 11.866], [-11.734, 0.242, 11.866], [-9.476, 1.182, 10.366], [-3.911, 1.182, 10.366], [-15.04, 1.182, 10.366], [-10.001, 4.059, 10.365], [-4.437, 4.059, 10.365], [-15.566, 4.059, 10.365], [-8.345, 2.863, 9.888], [-2.78, 2.863, 9.888], [-13.91, 2.863, 9.888], [-11.132, 5.741, 9.888], [-5.567, 5.741, 9.888], [-0.002, 5.741, 9.888], [-7.23, 4.584, 9.385], [-1.665, 4.584, 9.385], [-12.795, 4.584, 9.385], [-6.682, 1.706, 9.384], [-1.117, 1.706, 9.384], [-12.247, 1.706, 9.384], [-8.19, 0.254, 7.749], [-2.625, 0.254, 7.749], [-13.755, 0.254, 7.749], [-5.721, 3.131, 7.749], [-0.157, 3.131, 7.749], [-11.286, 3.131, 7.749], [-8.982, 2.656, 7.872], [-3.417, 2.656, 7.872], [-14.546, 2.656, 7.872], [-10.495, 5.534, 7.872], [-4.93, 5.534, 7.872], [-16.06, 5.534, 7.872], [-6.766, 1.574, 6.319], [-1.201, 1.574, 6.319], [-12.33, 1.574, 6.319], [-7.146, 4.452, 6.319], [-1.581, 4.452, 6.319], [-12.711, 4.452, 6.319], [-11.0, 0.012, 5.963], [-5.436, 0.012, 5.963], [-16.565, 0.012, 5.963], [-8.476, 2.89, 5.963], [-2.911, 2.89, 5.963], [-14.04, 2.89, 5.963], [-10.056, 3.999, 5.5], [-4.492, 3.999, 5.5], [-15.621, 3.999, 5.5], [-9.42, 1.121, 5.5], [-3.855, 1.121, 5.5], [-14.985, 1.121, 5.5], [-25.381, 6.566, 22.392], [-21.12, 6.699, 22.431], [-17.059, 6.411, 21.862], [-29.587, 6.547, 22.391], [-25.359, 9.368, 21.922], [-21.182, 9.56, 22.434], [-17.067, 9.42, 22.466], [-29.656, 9.321, 21.915], [-27.451, 8.05, 22.478], [-23.255, 8.082, 22.489], [-19.168, 8.206, 21.795], [-15.026, 7.93, 22.38], [-27.488, 5.227, 21.83], [-23.099, 5.333, 21.838], [-19.117, 5.213, 22.558], [-14.986, 5.07, 22.43], [-27.467, 6.567, 24.432], [-23.293, 6.588, 24.439], [-19.092, 6.622, 24.46], [-14.965, 6.556, 24.442], [-27.466, 9.484, 24.377], [-23.313, 9.497, 24.43], [-19.122, 9.461, 24.477], [-14.934, 9.429, 24.45], [-25.38, 8.032, 24.441], [-21.184, 8.058, 24.466], [-17.059, 7.992, 24.428], [-29.562, 8.015, 24.427], [-25.383, 5.126, 24.354], [-21.228, 5.181, 24.474], [-17.03, 5.142, 24.474], [-29.534, 5.118, 24.403], [-25.381, 6.585, 26.535], [-21.208, 6.585, 26.535], [-17.034, 6.585, 26.535], [-29.555, 6.585, 26.535], [-25.381, 9.462, 26.535], [-21.208, 9.462, 26.535], [-17.034, 9.462, 26.535], [-29.555, 9.462, 26.535], [-27.468, 8.024, 26.536], [-23.294, 8.024, 26.536], [-19.121, 8.024, 26.536], [-14.947, 8.024, 26.536], [-27.468, 5.146, 26.536], [-23.294, 5.146, 26.536], [-19.121, 5.146, 26.536], [-14.947, 5.146, 26.536], [-27.468, 6.585, 28.618], [-23.294, 6.585, 28.618], [-19.121, 6.585, 28.618], [-14.947, 6.585, 28.618], [-27.468, 9.462, 28.618], [-23.294, 9.462, 28.618], [-19.121, 9.462, 28.618], [-14.947, 9.462, 28.618], [-25.381, 8.024, 28.618], [-21.208, 8.024, 28.618], [-17.034, 8.024, 28.618], [-29.555, 8.024, 28.618], [-25.381, 5.146, 28.618], [-21.208, 5.146, 28.618], [-17.034, 5.146, 28.618], [-29.555, 5.146, 28.618]]}, "run_times": ["search of a film's placings with PET-MAD (184 atoms): 169 s on 16 vCPUs (AMD EPYC).", "r²SCAN+rVV10 relaxation of a slab in our DFT code (184 atoms): 2,124 s on 60 vCPUs (AMD EPYC).", "r²SCAN+rVV10 relaxation of a slab in our DFT code, 5 runs (64 to 120 atoms): 82 to 895 s each on 16 vCPUs (AMD EPYC).", "r²SCAN+rVV10 levels of a slab in our DFT code (184 atoms): 248 s on 60 vCPUs (AMD EPYC)."]}